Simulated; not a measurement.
{"formula": "BaRhBi2", "space_group": "Cmcm", "property": "relaxed structure and formation energy", "method": {"name": "r²SCAN+rVV10", "program": "dft", "known_error": "On compounds with a large volume per atom in our tests, it missed measured formation enthalpies by 0.06 eV per atom and volumes by 1.7% on average. Its competing phases and elements may have used one too. Put on one zero, their energies agreed within 0.13 meV per atom in nine of ten, but about one magnetic run in fifty ended in another state."}, "notes": ["A learned potential took the relaxation's first steps, and DFT finished it. No distortion of lower symmetry was looked for, except any that an order of spins or orbitals brings, so the crystal may be unstable against one.", "The hull is built from a list of measured and predicted phases of these elements, in the same method. Most of those were relaxed by a learned potential and then loosely by DFT, which in a few left the potential's cell as it was.", "In our tests the cohesive energies of 22 transition metals missed by 0.4 eV per atom on average, and a compound carries its elements' errors in proportion.", "Without spin–orbit coupling, which lowers free atoms of Tl, Pb, Bi and Po, the cohesive energy is too high.", "The states at the Fermi level are averaged over about 0.1 eV.", "A label such as Bi1 counts that element's sites, in the structure's order.", "The formation energy is relative to bcc Ba, fcc Rh and rhombohedral Bi.", "Our list of phases has no other structure of this formula, so none was compared."], "structure": {"cell": {"a": 4.967, "b": 19.114, "c": 4.981}, "sites": [["Ba", "4c", 0, 0.1079, 0.25], ["Rh", "4c", 0, 0.3117, 0.25], ["Bi", "4c", 0, 0.4503, 0.25], ["Bi", "4c", 0, 0.7496, 0.25]], "relaxed_in": "r²SCAN+rVV10", "before_relaxation": {"source": "a calculated one from the Alexandria database", "space_group": "Cmcm", "cell": {"a": 4.978, "b": 19.499, "c": 5.069}, "sites": [["Ba", "4c", 0, 0.1085, 0.25], ["Rh", "4c", 0, 0.3132, 0.25], ["Bi", "4c", 0, 0.4507, 0.25], ["Bi", "4c", 0, 0.748, 0.25]]}}, "values": {"formation_energy_eV_per_atom": -0.675, "energy_above_hull_meV_per_atom": 0, "cohesive_energy_eV_per_atom": 3.96, "band_gap_eV": 0.0, "states_at_fermi_level_per_eV_per_atom": 0.46, "unenhanced_sommerfeld_coefficient_mJ_per_K2_per_mol_of_atoms": 1.09, "density_g_per_cm3": 9.25, "volume_Å3_per_atom": 29.55, "magnetic_order": "none", "formation_energy_with_spin_orbit_eV_per_atom": -0.649, "band_gap_with_spin_orbit_eV": 0.0, "states_at_fermi_level_with_spin_orbit_per_eV_per_atom": 0.5, "dimensions_of_bonding": 3, "is_polar": false, "nearest_neighbours_Å": {"Rh–Bi": 2.65, "Ba–Bi": 3.68}, "neighbours": {"Ba": "10 Bi (2 at 3.68, 6 at 3.69 and 2 at 3.90 Å) and 5 Rh (4 at 3.84 and 1 at 3.90 Å)", "Rh": "5 Bi (1 at 2.65 and 4 at 2.75 Å) and 5 Ba (4 at 3.84 and 1 at 3.90 Å)", "Bi1": "1 Rh at 2.65 Å, 2 Bi at 3.13 Å and 6 Ba (4 at 3.69 and 2 at 3.90 Å)", "Bi2": "4 Rh at 2.75 Å, 4 Bi at 3.52 Å and 4 Ba (2 at 3.68 and 2 at 3.69 Å)"}, "lowest_mixture_of_other_formulas": [{"formula": "RhBi", "space_group": "P6_3/mmc", "share_of_atoms": 0.5, "formation_energy_eV_per_atom": -0.202, "structure_is_from": "the Materials Project"}, {"formula": "Ba11Bi10", "space_group": "Immm", "share_of_atoms": 0.404, "formation_energy_eV_per_atom": -1.142, "structure_is_by_analogy": true}, {"formula": "Ba2Bi3", "space_group": "Immm", "share_of_atoms": 0.096, "formation_energy_eV_per_atom": -0.952, "structure_is_from": "the Materials Project"}], "energy_above_that_mixture_meV_per_atom": -22}, "notes_on_the_results": {"notes": ["The values with spin–orbit coupling rest on a further run, with no atom moved. All the others leave it out. In our tests on four compounds of Pb, formation energies lay 0.12 eV per atom below measured enthalpies on average without the coupling, and 0.03 below with it. The coupling's change in the states at the Fermi level is only rough, above all near a band's edge, since its tetrahedra aren't corrected for the bands' curvature.", "The relaxed crystal is itself among the listed phases, one from Alexandria.", "No lower state came from starting with parallel or opposed spins."]}, "run_times": {"relaxation_and_ground_state": ["The learned potential PET-MAD, first guess at the structure, which DFT may not use (8 atoms): 12 s on 4 vCPUs (Intel Xeon).", "r²SCAN+rVV10 single point, 7 runs (8 atoms): from 7 s (189 k-points, light settings) to 27 s (189 k-points, spin-polarised, light settings) on 4 vCPUs, summing to 99 s.", "r²SCAN+rVV10 single point, 3 runs (spin-polarised, light settings): from 3 s (8 atoms, 189 k-points) to 3 s (16 atoms, 100 k-points) on one H100 GPU, summing to 9 s.", "r²SCAN+rVV10 single point, 3 runs (spin-polarised, light settings): from 6 s (8 atoms, 189 k-points) to 21 s (16 atoms, 96 k-points) on 16 vCPUs, summing to 42 s.", "r²SCAN+rVV10 relaxation (8 atoms, 160 k-points, 5 steps): 11 s on 16 vCPUs (Intel Xeon).", "r²SCAN+rVV10 single point with band energies (8 atoms, 216 k-points, bands at 202 k-points): 3 s on one H100 GPU.", "r²SCAN+rVV10 single point with density of states (8 atoms, 72 k-points, 576-point k-mesh for the density of states): 11 s on 4 vCPUs (AMD EPYC 9R05).", "r²SCAN+rVV10+SOC single point with density of states (8 atoms, 72 k-points, 576-point k-mesh for the density of states): 3 s on one H100 GPU.", "Together these used 22 vCPU-minutes and 15 s of an H100."]}}